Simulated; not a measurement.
{"formula": "SrMgGa2Al2", "space_group": "P-3m1", "property": "plasma frequency and Fermi velocity", "method": {"name": "r²SCAN", "program": "The DFT code and BoltzTraP2 26.3.1", "known_error": "In our tests on 28 metals, its plasma frequencies missed the measured ones by 13% in the median and were mostly too high, most of all in the magnets Fe and FeSn, at 1.7 and 2.6 times the measured."}, "notes": ["BoltzTraP2 interpolated the bands from 506 irreducible k-points. The sums over the Fermi surface are at 300 K, without spin–orbit coupling. The plasma frequency is Drude's, unscreened. All electrons are taken to have one mean free path λ, which isn't calculated. Correlations that make electrons heavier are left out."], "values": {"plasma_frequency_eV": 6.02, "rms_fermi_velocity_1e5_m_per_s": 8.33, "resistivity_times_mean_free_path_1e-16_ohm_m2": 12.2, "lowest_plasma_frequency_eV": 4.36, "highest_plasma_frequency_eV": 6.69, "resistivity_times_mean_free_path_along_best_axis_1e-16_ohm_m2": 10.3, "resistivity_times_mean_free_path_along_worst_axis_1e-16_ohm_m2": 19.3}, "structure": {"cell": {"a": 4.524, "c": 7.309}, "sites": [["Sr", "1a", 0, 0, 0], ["Mg", "1b", 0, 0, 0.5], ["Ga", "2d", "1/3", "2/3", 0.2923], ["Al", "2d", "1/3", "2/3", 0.6854]], "relaxed_in": "r²SCAN", "starting_structure": "a calculated one from the Alexandria database"}, "ground_state": {"method": "r²SCAN", "program": "dft", "energy_above_hull_meV_per_atom": 81, "magnetic_order": "none"}, "notes_on_the_results": {"notes": ["The plasma frequency is 6.69 eV in the ab plane and 4.36 along c, with a root mean square of 6.02. On their own k-mesh, these sums have 0.43 states per eV and atom at the Fermi level.", "The resistivity times λ is 10.3 × 10⁻¹⁶ Ω m² in the ab plane and 19.3 along c, with a harmonic mean of 12.2."]}, "run_times": {"this_property": ["r²SCAN single point with band energies, 2 runs (6 atoms, 450 k-points): 12 s (bands at 80 k-points) and 16 s (bands at 202 k-points) on 4 vCPUs (AMD EPYC).", "r²SCAN single point with band energies, 3 runs (6 atoms, 450 k-points): from 9 s (bands at 506 k-points) to 12 s (bands at 320 k-points) on 16 vCPUs (AMD EPYC), summing to 30 s.", "BoltzTraP2, band interpolation and Boltzmann transport, 3 runs (6 atoms, 5 bands): from 10 s (80 irreducible k-points) to 15 s (506 irreducible k-points) on 4 vCPUs (AMD EPYC), summing to 37 s.", "Together these used 12 vCPU-minutes."]}}